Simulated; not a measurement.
{"formula": "MgNi3Ge2", "space_group": "P6_3/mmc", "property": "electric field gradients and quadrupole couplings", "method": {"name": "r²SCAN", "program": "our DFT code", "known_error": "In our tests on 74 crystals, 83 quadrupole couplings of various elements lay typically 10% from the measured ones, and within 25% four times in five, though small ones can be far off."}, "notes": ["The gradients are for atoms at rest. Vzz is the tensor's principal value of largest size. A coupling is the size of eQVzz/h, for the isotope's tabulated quadrupole moment Q (Stone, IAEA, INDC(NDS)-0833, 2021). A site's number counts its element's sites in the structure's order."], "caution": "Some of these results are doubtful; see the notes after them.", "values": {"sites": {"Mg": {"Vzz_1e21_V_per_m2": -0.22, "asymmetry": 0.0, "Vzz_axis": "along c (towards a neighbouring Ni)", "isotope": "25Mg", "quadrupole_coupling_size_MHz": 1.05, "highest_NQR_line_MHz": 0.316}, "Ni1": {"Vzz_1e21_V_per_m2": 1.02, "asymmetry": 0.0, "isotope": "61Ni", "quadrupole_coupling_size_MHz": 3.99, "highest_NQR_line_MHz": 1.99}, "Ni2": {"Vzz_1e21_V_per_m2": null}, "Ge": {"Vzz_1e21_V_per_m2": 9.55, "asymmetry": 0.0, "isotope": "73Ge", "quadrupole_coupling_size_MHz": 45.2, "highest_NQR_line_MHz": 7.54}}}, "structure": {"cell": {"a": 4.023, "c": 11.194}, "sites": [["Mg", "2b", 0, 0, 0.25], ["Ni", "2a", 0, 0, 0], ["Ni", "4f", "1/3", "2/3", 0.1202], ["Ge", "4f", "1/3", "2/3", 0.5972]], "relaxed_in": "r²SCAN", "starting_structure": "a calculated one from the Alexandria database"}, "ground_state": {"method": "r²SCAN", "program": "our DFT code", "energy_above_hull_meV_per_atom": 38, "magnetic_order": "none"}, "notes_on_the_results": {"notes": ["In 10²¹ V/m², Vzz comes out as +0.07 (asymmetry 0.00) at Ni2. That isn't given as a value, since it changes much with the k-points.", "At Mg, a coarser mesh of k-points changes the gradient by 8%.", "The gradient at Ni1 is less sure than the known error says. In our repeats of gradients over 0.3 × 10²¹ V/m² that passed our other checks, our DFT code's and VASP's sizes differed by over a quarter at 17 of 48 sites of Ni and 12 of 44 of Ir, against 4% of all others.", "At Ni1 and Ge, a coarser mesh of k-points may change the gradient by up to a quarter, or by 0.04 × 10²¹ V/m² where it is small."]}, "run_times": {"this_property": ["Our DFT code, r²SCAN single point with electric field gradients (12 atoms, 1,536 k-points): 12 s on 16 vCPUs (AMD EPYC).", "Our DFT code, r²SCAN single point with electric field gradients (12 atoms, 720 k-points): 22 s on 4 vCPUs (AMD EPYC).", "Together these used 4.7 vCPU-minutes."]}}